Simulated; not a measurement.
{"formula": "Ag2Cr2O7", "space_group": "P-1", "property": "surface energy and band edges", "of": {"face": "(1 0 0)", "termination": "O, with O at 0.49 Å and O at 0.72 Å beneath it as cut"}, "method": {"name": "r²SCAN on a slab, with HSE06 for the band edges that are marked so", "program": "dft", "known_error": "In our tests on ten faces, ionisation energies were on average 0.4 eV off in HSE06 and 0.8 in r²SCAN, and up to 1.1 and 1.7 too low (MgO), and seven faces' affinities 0.3 and 0.4 eV off on average, and up to 0.9 and 1.2; the surface energy is untested."}, "notes": ["The slab is bare and stoichiometric. A learned potential (PET-OMat) chose its cut and starting positions, from which r²SCAN relaxed it, with its middle held. A reconstruction may have been missed.", "The remaining notes are on the crystal's structure and ground state.", "The gap in r²SCAN is typically 20 to 30% too narrow, by our tests."], "structure": {"cell": {"a": 6.529, "b": 6.843, "c": 7.091, "alpha": 91.83, "beta": 112.16, "gamma": 94.39}, "sites": [["Ag", "2i", 0.2327, 0.1306, 0.4544], ["Ag", "2i", 0.2549, 0.6505, 0.181], ["Cr", "2i", 0.2555, 0.1594, 0.9809], ["Cr", "2i", 0.3, 0.6559, 0.6852], ["O", "2i", 0.0463, 0.6394, 0.6637], ["O", "2i", 0.1278, 0.3508, -0.0031], ["O", "2i", 0.1666, 0.0674, 0.7485], ["O", "2i", 0.231, 0.0016, 0.1398], ["O", "2i", 0.343, 0.7955, 0.5174], ["O", "2i", 0.3882, 0.4424, 0.6659], ["O", "2i", 0.4609, 0.7566, 0.9358]], "relaxed_in": "r²SCAN", "starting_structure": "a measured one from the Crystallography Open Database", "slab": {"atoms": 66, "thickness_A": 18.1, "surface_cell": {"a": 6.84, "b": 7.09, "gamma": 91.8}}}, "values": {"surface_energy_J_per_m2": 0.2, "ionisation_energy_eV": 7.08, "electron_affinity_eV": 5.62, "ionisation_energy_hse06_eV": 7.76, "electron_affinity_hse06_eV": 5.31, "gap_at_face_eV": 1.46, "tensile_surface_stress_averaged_over_directions_N_per_m": 0.2, "outer_atoms_move_out_from_slab_middle_A": {"O": 0.0}}, "ground_state": {"method": "r²SCAN", "program": "dft", "energy_above_hull_meV_per_atom": 0, "magnetic_order": "none"}, "notes_on_the_results": {"notes": ["The cut breaks 8.2 Ag–O (2.33 to 2.42 Å) bonds per nm², besides 4.1 Ag–O (2.68 Å) contacts, for the two new faces together."]}, "run_times": {"this_property": ["The learned potential PET-OMat, first guess at the structure, which DFT may not use (22 atoms): 19 s on 4 vCPUs (AMD EPYC).", "The learned potential PET-OMat, screening and relaxations of candidate slabs, 3 runs (at most 128 atoms): from 3.1 min (1 face) to 11 min (17 faces) on 16 vCPUs, summing to 18 min.", "r²SCAN relaxation in a fixed cell, 8 runs (9 k-points, cell with vacuum): from 30 s (44 atoms, 8 steps) to 1.7 min (44 atoms, 10 steps) on 16 vCPUs, summing to 7.5 min.", "r²SCAN single point, 9 runs: from 9 s (22 atoms, 48 k-points) to 35 s (66 atoms, 9 k-points, cell with vacuum) on 16 vCPUs (Intel Xeon), summing to 3.7 min.", "r²SCAN single point, 6 runs: from 10 s (22 atoms, 36 k-points) to 17 s (44 atoms, 4 k-points, cell with vacuum) on 4 vCPUs, summing to 88 s.", "r²SCAN single point with band energies, 5 runs: from 14 s (22 atoms, 60 k-points, bands at 1 k-point) to 56 s (66 atoms, 9 k-points, bands at 20 k-points, cell with vacuum) on 16 vCPUs, summing to 3.1 min.", "r²SCAN single point with band energies (22 atoms, 36 k-points, bands at 1 k-point): 8 s on 4 vCPUs (AMD EPYC).", "HSE06 single point with band energies (22 atoms, 60 k-points, bands at 4 k-points): 41 s on 32 vCPUs (AMD EPYC).", "HSE06 single point, 4 runs (44 atoms, 4 k-points, cell with vacuum): 45 to 69 s each on 16 vCPUs, summing to 3.9 min.", "Together these used 10 vCPU-hours.", "These runs were for 4 cuts of its faces together."]}}